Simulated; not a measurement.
{"formula": "CeRhSn2", "space_group": "Cmcm", "property": "relaxed structure and formation energy", "method": {"name": "r²SCAN", "program": "dft", "known_error": "On alloys and other crystals with few anions or none in our tests, it missed measured formation enthalpies by 0.05 eV per atom and volumes by 1.5% on average. Its competing phases and elements may have used any of our builds. Put on one zero, their energies agreed within 0.13 meV per atom in nine of ten, but about one magnetic run in fifty ended in another state."}, "notes": ["A learned potential took the relaxation's first steps, and DFT finished it. No distortion of lower symmetry was looked for, except any that an order of spins or orbitals brings, so the crystal may be unstable against one.", "The hull is built from a list of measured and predicted phases of these elements, in the same method. Most of those were relaxed by a learned potential and then loosely by DFT, which in a few left the potential's cell as it was.", "In our tests the cohesive energies of 22 transition metals missed by 0.4 eV per atom on average, and a compound carries its elements' errors in proportion.", "The states at the Fermi level are averaged over about 0.1 eV.", "A label such as Ce1 counts that element's sites, in the structure's order.", "The formation energy is relative to fcc Ce, fcc Rh and grey Sn.", "The relaxed crystal is itself among the listed phases, one from the Materials Project.", "r²SCAN leaves the 4f electron of trivalent Ce at the Fermi level, which can make an insulator a metal. A partly filled 4f shell has several states in r²SCAN, and a calculation can end in one that is up to 0.1 eV per atom above the lowest. r²SCAN puts grey tin, the reference for Sn, about 0.1 eV per atom too far below white tin, the metal (against the real difference in Mehl et al., arXiv:2010.07168). So a metal's formation energy can be about 0.1 eV too high for each Sn atom, as our fit to measured intermetallics also finds, with a wide scatter. That changes its energy above the hull only where elemental Sn is a competing phase.", "r²SCAN can give a metal moments that are too large, or that the real one lacks, and can choose the wrong order.", "The moment on Ce is the spin alone, without the orbital moment, which opposes the spin and is usually larger."], "caution": "Some of these results are doubtful; see the notes after them.", "values": {"formation_energy_eV_per_atom": -0.793, "energy_above_hull_meV_per_atom": 0, "cohesive_energy_eV_per_atom": 4.78, "band_gap_eV": 0.0, "states_at_fermi_level_per_eV_per_atom": 0.5, "unenhanced_sommerfeld_coefficient_mJ_per_K2_per_mol_of_atoms": 1.18, "density_g_per_cm3": 8.36, "volume_Å3_per_atom": 23.85, "magnetic_order": "antiferromagnetic", "kind_of_order_is_decided_in_this_method": false, "net_moment_μB_per_formula_unit": 0.0, "dimensions_of_bonding": 3, "is_polar": false, "nearest_neighbours_Å": {"Rh–Sn": 2.63, "Ce–Sn": 3.22, "Ce–Rh": 3.41}, "neighbours": {"Ce1": "4 Rh at 3.41 Å and 10 Sn (2 at 3.49, 4 at 3.57 and 4 at 3.69 Å)", "Ce2": "9 Sn at 3.22 to 3.48 Å and 6 Rh (4 at 3.46 and 2 at 3.53 Å)", "Rh": "5 Sn (3 at 2.63, 1 at 2.68 and 1 at 2.77 Å) and 5 Ce (2 at 3.41, 2 at 3.46 and 1 at 3.53 Å)", "Sn1": "2 Rh at 2.63 Å, 5 Sn (1 at 2.82 and 4 at 3.33 Å) and 5 Ce (1 at 3.48 and 4 at 3.69 Å) [distorted cuboctahedron]", "Sn2": "2 Rh at 2.68 Å, 1 Sn at 2.82 Å and 6 Ce (2 at 3.22 and 4 at 3.57 Å)", "Sn3": "3 Rh (2 at 2.63 and 1 at 2.77 Å), 5 Sn (1 at 3.11, 2 at 3.33 and 2 at 3.38 Å) and 4 Ce (2 at 3.24, 1 at 3.27 and 1 at 3.49 Å)"}, "lowest_mixture_of_other_formulas": [{"formula": "Ce5Rh4Sn10", "space_group": "P4/mbm", "share_of_atoms": 0.594, "formation_energy_eV_per_atom": -0.763, "structure_is_from": "the Materials Project"}, {"formula": "Ce2Rh3Sn5", "space_group": "Cmc2_1", "share_of_atoms": 0.312, "formation_energy_eV_per_atom": -0.76, "structure_is_by_analogy": true}, {"formula": "CeRhSn", "space_group": "P-62m", "share_of_atoms": 0.094, "formation_energy_eV_per_atom": -0.927, "structure_is_from": "the Materials Project"}], "energy_above_that_mixture_meV_per_atom": -15}, "measured": ["The measured Néel temperature is 3.65 K, with ferromagnetic order below 1.7 K, by magnetisation and heat capacity, on a single crystal (Opletal et al., arXiv:2605.31118, 2026).", "The measured Sommerfeld coefficient is 76.5 mJ/K² per mole of formula units, from the heat capacity, on a single crystal (Opletal et al., arXiv:2605.31118, 2026).", "Measured: Sommerfeld coefficient 19.1 mJ/(K² mol of atoms) (from the heat capacity, on a single crystal)."], "structure": {"cell": {"a": 4.628, "b": 17.093, "c": 9.646}, "sites": [["Ce", "4a", 0, 0, 0], ["Ce", "4c", 0, 0.2052, 0.25], ["Rh", "8f", 0, 0.3532, 0.5046], ["Sn", "4c", 0, 0.4086, 0.25], ["Sn", "4c", 0, 0.5738, 0.25], ["Sn", "8f", 0, 0.198, 0.5889]], "relaxed_in": "r²SCAN", "before_relaxation": {"source": "a calculated one from the Materials Project", "space_group": "Cmcm", "cell": {"a": 4.607, "b": 17.23, "c": 9.652}, "sites": [["Ce", "4a", 0, 0, 0], ["Ce", "4c", 0, 0.2044, 0.25], ["Rh", "8f", 0, 0.3537, 0.5061], ["Sn", "4c", 0, 0.4098, 0.25], ["Sn", "4c", 0, 0.5739, 0.25], ["Sn", "8f", 0, 0.1985, 0.5897]]}}, "notes_on_the_results": {"notes": ["Learned potentials relaxed some other structures of this formula and put them higher, and DFT didn't calculate them, so one may still be lower.", "The magnetic order is undecided, since the lowest states are too close to rank with confidence.", "Its bands and formation energy have no values with spin–orbit coupling, since the further runs for that didn't find the crystal's magnetic state again. Those runs have no gap, with the coupling or without it."]}, "run_times": {"relaxation_and_ground_state": ["r²SCAN single point (16 atoms, 45 k-points, spin-polarised): 5.0 min on 4 vCPUs (Intel Xeon Platinum 8488C).", "r²SCAN single point, 8 runs (spin-polarised, light settings): from 4.3 min (16 atoms, 108 k-points) to 51 min (32 atoms, 72 k-points) on 16 vCPUs (AMD EPYC), summing to 91 min.", "r²SCAN single point, 11 runs (spin-polarised): from 7.2 min (16 atoms, 270 k-points) to 2.9 h (32 atoms, 144 k-points) on 32 vCPUs, summing to 7.0 h.", "r²SCAN relaxation, with its SCF unconverged, 5 runs (spin-polarised): from 5.6 min (16 atoms, 120 k-points) to 81 min (32 atoms, 144 k-points) on 16 vCPUs, summing to 2.2 h.", "r²SCAN relaxation, 4 runs (16 atoms, spin-polarised): from 4.8 min (120 k-points, 5 steps) to 23 min (288 k-points, 4 steps) on 16 vCPUs, summing to 62 min.", "r²SCAN relaxation, 4 runs (spin-polarised): from 30 min (16 atoms, 120 k-points, 5 steps) to 3.7 h (32 atoms, 144 k-points, 4 steps) on 32 vCPUs, summing to 7.9 h.", "r²SCAN single point (16 atoms, 108 k-points, light settings): 24 s on 4 vCPUs (AMD EPYC).", "r²SCAN single point (32 atoms, 72 k-points, spin-polarised, light settings): 85 s on 16 vCPUs (AMD EPYC).", "r²SCAN single point, with its SCF unconverged, 5 runs (spin-polarised): from 14 min (32 atoms, 72 k-points, light settings) to 44 min (32 atoms, 144 k-points) on 16 vCPUs, summing to 2.1 h.", "r²SCAN single point with band energies, with its SCF unconverged, 2 runs (32 atoms, 144 k-points, bands at 123 k-points, spin-polarised): 39 to 73 min each on 16 vCPUs (AMD EPYC).", "r²SCAN single point with band energies (32 atoms, 144 k-points, bands at 123 k-points, spin-polarised): 94 min on 32 vCPUs (AMD EPYC).", "r²SCAN single point with density of states (32 atoms, 30 k-points, 240-point k-mesh for the density of states, spin-polarised): 46 min on 16 vCPUs (AMD EPYC).", "r²SCAN+SOC single point with density of states, with its SCF unconverged (32 atoms, 30 k-points, 240-point k-mesh for the density of states): 99 min on 16 vCPUs (AMD EPYC).", "r²SCAN+SOC single point with density of states (32 atoms, 30 k-points, 240-point k-mesh for the density of states): 3.8 h on 32 vCPUs (AMD EPYC).", "Together these used 829 vCPU-hours."]}}